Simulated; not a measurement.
{"formula": "MgTe2O5", "space_group": "Pbcn", "property": "the electronic and static permittivities, Born charges and optical vibrations at Γ", "method": {"name": "the dielectric response, starting from the crystal as relaxed in r²SCANh", "program": "our DFT code", "run_in": "r²SCANh", "by_quantity": ["birefringence: r²SCANh, of the electrons alone, at long wavelengths; in size", "refractive index: r²SCANh, of the electrons alone, at long wavelengths"], "in_general": "Perturbation theory gives the electronic permittivity and, except in most magnets, the Born charges. Where it can't take the ground state's functional, another stands in. Harmonic vibrations give the ions' part. Against measurements, r²SCAN's electronic permittivity was typically 5% off (HSE06's 2%), at worst 31% high or 66% low, and the top frequency 3%. Across 120 crystals, r²SCAN's static permittivity was typically 4% off below 20, and 21% above. Our DFT code gives the electrons' response and force constants. A repeat uses VASP. Our own scripts take slopes where runs give only forces or Berry phases, impose symmetry and sum rules, find the modes, and apply Gonze and Lee's formulas.", "caveats": ["Our DFT code calculated the response to a field and the vibrations at Γ by perturbation theory in r²SCANh, for the relaxed crystal. The force constants come from a coarser k-mesh than usual, and are corrected by the change that r²SCAN shows between the two. The field's k-mesh was a little too coarse. So the response is corrected by two thirds of the change that r²SCAN shows from that mesh to a converged one, since HSE06's electronic permittivity changed by about that share in our tests.", "Those differ slightly, which adds to the error of any difference between the runs, and can by itself fail a check."]}, "values": {"electronic_permittivity": 3.95, "static_permittivity": 14.2, "refractive_index": 1.988, "birefringence": 0.116, "lowest_optical_vibration_at_Γ_in_cm⁻¹": 41, "highest_vibration_at_Γ_without_the_longitudinal_shift_in_cm⁻¹": 833, "highest_vibration_at_Γ_with_the_longitudinal_shift_in_cm⁻¹": 833}, "structure": {"cell": {"a": 7.272, "b": 10.673, "c": 5.972}, "sites": [["Mg", "4c", 0, 0.0575, 0.25], ["Te", "8d", 0.1345, 0.3455, 0.0095], ["O", "4c", 0, 0.4363, 0.25], ["O", "8d", 0.1492, 0.0659, 0.5506], ["O", "8d", 0.1893, 0.2057, 0.1838]], "relaxed_in": "r²SCANh", "starting_structure": "a measured one from the Crystallography Open Database"}, "notes_on_the_results": {"notes": ["Our DFT code calculated the response to a field and the vibrations at Γ by perturbation theory in r²SCANh, for the relaxed crystal. The force constants come from a coarser k-mesh than usual, and are corrected by the change that r²SCAN shows between the two. The field's k-mesh was a little too coarse. So the response is corrected by two thirds of the change that r²SCAN shows from that mesh to a converged one, since HSE06's electronic permittivity changed by about that share in our tests. Uncorrected, its mean is 3.94.", "Electronic permittivity ε∞, with the ions held: 3.81 along a, 3.79 along b and 4.26 along c, with a mean of 3.95. Well below the gap and above the vibrations, the mean gives a refractive index of 1.988, and the birefringence is 0.116.", "Born charges in e, as means over directions: Mg +2.36 (principal values +1.99, +2.48 and +2.61), Te +3.95 (principal values +2.52, +3.53 and +5.81), O1 −2.56 (principal values −4.43, −2.18 and −1.08), O2 −1.76 (principal values −2.67, −1.59 and −1.02), O3 −2.09 (principal values −3.81, −1.35 and −1.12).", "Static permittivity, with the ions free and the cell held: 20.8 along a, 7.94 along b and 13.7 along c, with a mean of 14.2. Of the 10.2 that the ions add to the mean, 2.52 comes from the vibration at 62 cm⁻¹ (kinetic energy 87% Te and 13% O), 1.44 from that at 161 cm⁻¹ (63% O and 36% Te) and 1.39 from that at 91 cm⁻¹ (69% Te and 22% O). The polar vibrations' mean frequency, weighted by what each adds and taken over inverse squares, is 105 cm⁻¹.", "Optical vibrations at Γ, without the longitudinal shift, run from 41 to 833 cm⁻¹, and number 93. The lowest one's kinetic energy is 79% Te and 20% O, and the highest one's 92% O. With the field that a long polar wave brings, the polar vibrations reach 824 cm⁻¹ at most, so the highest frequency is still the 833 of one that isn't polar."]}, "run_times": {"this_calculation": ["Our DFT code, r²SCANh DFPT Γ-point phonons with their ground state (32 atoms, 8 k-points): 31 min on 16 vCPUs (AMD EPYC).", "Our DFT code, r²SCAN DFPT Γ-point phonons with their ground state, 2 runs (32 atoms): 25 s (8 k-points) and 65 s (36 k-points) on 16 vCPUs (AMD EPYC).", "Our DFT code, r²SCANh single point (32 atoms, 12 k-points): 20 s on 16 vCPUs (AMD EPYC).", "Our DFT code, r²SCANh DFPT permittivity and Born charges with their ground state (32 atoms, 12 k-points): 8.3 min on 32 vCPUs (AMD EPYC).", "Our DFT code, r²SCAN DFPT permittivity and Born charges with their ground state (32 atoms, 12 k-points): 85 s on 16 vCPUs (AMD EPYC).", "Our DFT code, r²SCAN DFPT permittivity and Born charges with their ground state (32 atoms, 36 k-points, further k-points of its own for the field's response): 36 s on 16 vCPUs (AMD EPYC).", "Together these used 14 vCPU-hours."]}}